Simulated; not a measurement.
{"formula": "Ag2CdSiSe2S2", "space_group": "C2", "property": "point defect", "of": {"defect": "N on S's site"}, "method": {"name": "HSE06 supercell at one k-point, with the atoms held where r²SCAN left them after a search in PBEsol, and corrected for its size", "program": "VASP 6.6.1, with our DFT code for the band gap and the permittivities, and pydefect 0.10.1 for the correction"}, "notes": ["Charges from +1 to −1 were calculated, in a supercell of 48 atoms whose images lie 10.8 Å apart. There, at one mean-value k-point, away from Γ, VASP relaxed nine defect structures with PBEsol, and then, with r²SCAN, the best at each charge that the defect held. A relaxation stops, often at its first step in the second functional, once it is predicted to gain under 4 meV more in the first or 8 meV in the second, and that gain is counted. One that runs out of steps may have up to 50 meV left. The size correction (after Kumagai and Oba) uses a static permittivity of 8.7 to 10.2 by axis.", "Only the nearest neighbours are listed, so longer bonds may be left out.", "The remaining notes are on the crystal's structure and ground state.", "r²SCAN puts Cu's and Ag's filled d levels too high, so such a compound's gap is typically 0.6 to 1.1 eV too narrow, and can close."], "values": {"host_band_gap_eV": 1.72, "stable_charges": [0, -1], "transition_levels": [{"charges": "0/-1", "above_valence_band_eV": 0.44, "below_conduction_band_eV": 1.28}]}, "structure": {"cell": {"a": 13.061, "b": 5.675, "c": 5.685, "beta": 115.06}, "sites": [["Ag", "4c", 0.2498, 0, 0.2875], ["Cd", "2a", 0, 0.5184, 0], ["Si", "2b", 0, 0.0255, 0.5], ["Se", "4c", 0.1207, 0.7959, 0.8344], ["S", "4c", 0.1065, 0.2337, 0.3819]], "relaxed_in": "r²SCAN", "starting_structure": "a calculated one from the Open Quantum Materials Database"}, "ground_state": {"method": "r²SCAN", "program": "our DFT code", "energy_above_hull_meV_per_atom": 33, "magnetic_order": "none"}, "notes_on_the_results": {"notes": ["VASP then ran HSE06 on two of the defect's structures and on the perfect cell, with the atoms held. Those are the states that were stable in r²SCAN or might become so, and the hybrid hasn't tested any other charge. The valence-band top is the perfect cell's highest level, moved by r²SCAN's step from its k-point to the true top, and the gap of 1.7 eV is HSE06's by our DFT code.", "As the Fermi level rises through the gap, the defect's charge goes from 0 to −1. (0/−1) lies 0.44 eV above the valence-band top and 1.28 eV below the conduction-band bottom. No positive state was found to be stable in the gap.", "Counting from the valence-band top, the study from r²SCAN's energies, in the same gap, has (0/−1) at 0.67 eV.", "At a charge of −1, it has 1 Si at 1.66 Å, 1 Cd at 2.19 Å and 2 Ag at 2.23 Å, where S had 1 Si at 2.14 Å, 2 Ag at 2.52 Å and 1 Cd at 2.59 Å. At a charge of 0, with one unpaired electron and 34% of the atoms' spin on one N, it has 1 Si at 1.69 Å, 2 Ag at 2.19 Å and 1 Cd at 2.26 Å, where S had 1 Si at 2.14 Å, 2 Ag at 2.52 Å and 1 Cd at 2.59 Å, and lies 0.3 Å off the site, and one Ag atom has moved 0.8 Å towards the defect's site."], "on_the_method": {"known_error": "Only two deep acceptors' levels were checked, which were 0.06 and 0.13 eV deeper than measured."}}, "run_times": {"this_property": ["Our DFT code, r²SCAN single point (8 atoms, 48 k-points): 9 s on 4 vCPUs (Intel Xeon 6975P-C).", "Our DFT code, HSE06 single point with band energies (8 atoms, 75 k-points, bands at 2 k-points): 75 s on 16 vCPUs (AMD EPYC).", "Our DFT code, r²SCAN single point with band energies (8 atoms, 5×5×5 k-mesh, bands at 4 k-points): 21 s on 4 vCPUs (AMD EPYC).", "Our DFT code, r²SCAN DFPT Γ-point phonons, permittivity and Born charges with their ground state (8 atoms, 128 k-points, further k-points of its own for the field's response): 4.7 min on 16 vCPUs (Intel Xeon).", "pydefect, finite-size charge corrections, 15 runs: 2 to 3 s each on 4 vCPUs (AMD EPYC), summing to 38 s.", "Its runs, timed or not, include those on the perfect crystal, and the semilocal search for the defect's structures."]}}